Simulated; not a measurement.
{"formula": "Cs2Al2O(OH)6", "space_group": "Aea2", "property": "refractive index and optical absorption", "method": {"name": "r²SCAN by independent particles, moved to HSE06's gap, without excitons, local fields, phonons or spin–orbit coupling", "program": "dft", "known_error": "In our tests on 54 crystals with direct gaps over 1.2 eV, it missed the refractive index measured below the gap by 3% on average, while Abbe numbers were about a quarter too high, and absorption near the edge was often only half the measured."}, "notes": ["The onsets share the error of HSE06's gap. In our tests on 19 crystals other than halides to which it gave over 6 eV, HSE06 missed the measured gap, mostly an edge of absorption, by 0.65 eV on average, and was usually too narrow.", "The remaining notes are on the crystal's structure and ground state.", "The gap in r²SCAN is typically 20 to 30% too narrow, by our tests."], "values": {"refractive_index_at_long_wavelengths": 1.56, "electronic_permittivity": 2.42, "refractive_index_at_589_nm": 1.57, "refractive_index_at_589_nm_by_polarisation": {"along a": 1.57, "along b": 1.57, "along c": 1.56}, "birefringence_at_long_wavelengths": 0.007, "birefringence_at_589_nm": 0.007, "abbe_number": 67, "onset_of_direct_absorption_at_1_per_μm_eV": 6.78, "onset_above_band_gap_eV": 0.41, "onset_of_direct_absorption_at_10_per_μm_eV": 7.77, "direct_absorption_at_589_nm_per_μm": 0, "efficiency_of_an_ideal_solar_cell_0.5_μm_thick_by_direct_absorption_percent": 0.0}, "structure": {"cell": {"a": 10.609, "b": 7.831, "c": 10.561}, "sites": [["Cs", "8b", 0.2046, 0.0187, 0], ["Al", "8b", 0.0042, 0.2942, 0.2302], ["O", "4a", 0, 0, 0.7875], ["O", "8b", 0.0354, 0.2236, 0.5683], ["O", "8b", 0.113, 0.3282, 0.81], ["O", "8b", 0.1477, 0.1863, 0.2583], ["H", "8b", 0.0095, 0.3252, 0.9979], ["H", "8b", 0.1185, 0.4497, 0.791], ["H", "8b", 0.2285, 0.2434, 0.2705]], "relaxed_in": "r²SCAN", "starting_structure": "a guess, made by putting other elements into another crystal's structure, and relaxing or resizing it with learned potentials"}, "ground_state": {"method": "r²SCAN", "program": "dft", "energy_above_hull_meV_per_atom": 0, "magnetic_order": "none"}, "notes_on_the_results": {"notes": ["Every transition is moved up by 1.09 eV, which makes the least direct gap 6.37 eV, as in HSE06. That is also its band gap.", "The transition across r²SCAN's least direct gap, at Γ, is forbidden or nearly so: its Kane energy 2|p|²/m is under 0.01 eV. The first transition at that point whose mean Kane energy is 1 eV or more lies 0.70 eV higher.", "Direct absorption that is under 1 per μm, but can still matter in a thick piece, begins at the least direct gap of 6.37 eV.", "Some polarisation reaches 1 per μm at 6.58 eV, and at 7.05 eV all of them do, a spread of 0.47 eV. By axis, it is first reached at 6.77 eV along a, 7.05 eV along b and 6.58 eV along c.", "Up to 13 eV, the mean ε₂, smoothed by 0.1 eV, has peaks of 1.8 at 9.4 eV and 2.0 at 10.1 eV."]}, "run_times": {"this_property": ["HSE06 single point with band energies (34 atoms, 16 k-points, bands at 4 k-points): 34 s on 16 vCPUs (Intel Xeon).", "r²SCAN single point with independent-particle optics (34 atoms, 48 k-points, 24-point k-mesh for the optics, 169 bands, k·p interpolation between the k-points): 1.9 min on 4 vCPUs (Intel Xeon).", "r²SCAN single point with independent-particle optics (34 atoms, 48 k-points, 1 k-point for the optics, 62 empty bands): 56 s on 4 vCPUs (Intel Xeon).", "Together these used 20 vCPU-minutes."]}}